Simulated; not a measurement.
{"formula": "C34H28Cl4Cu2N2O8", "space_group": "P-1", "property": "electric field gradients and quadrupole couplings", "method": {"name": "r²SCAN+rVV10", "program": "dft", "known_error": "In our tests on 74 crystals, none a known magnet or with a U, 83 quadrupole couplings lay typically 10% from the measured ones, but small ones can be far off, and in four salts with nearly degenerate d orbitals Fe's Mössbauer splittings were mostly 1.6 to 3 times too large."}, "notes": ["The gradients are for atoms at rest. Vzz is the tensor's principal value of largest size. A coupling is the size of eQVzz/h, for the isotope's tabulated quadrupole moment Q (Stone, IAEA, INDC(NDS)-0833, 2021). A site's number counts its element's sites in the structure's order.", "The gradients are those of the magnetic state, whose order, uneven filling of the orbitals or slight distortion can give a site a gradient or an asymmetry that the structure's symmetry forbids. Where it makes a site's atoms differ, the largest is given. An NQR line leaves out the hyperfine field of that order, which would split it.", "Our tests had no ²H, and no ¹⁴N in a molecule. Where water or a CH₃, NH₃ or NH₄ group turns, a measured coupling is an average, and can be far smaller.", "The remaining notes are on the crystal's structure and ground state.", "r²SCAN binds monovalent Cu in oxides too weakly against divalent Cu and the metal, by about 0.1 eV for each Cu atom in our test against measurement. So it makes Cu₂O unstable against CuO and Cu, though the real one is stable.", "Without a U, the gap in r²SCAN+rVV10 of a compound with moments on an open d shell can be several times too narrow.", "r²SCAN+rVV10 can choose the wrong magnetic order, or give one to a crystal that really has none."], "caution": "Some of these results are doubtful; see the notes after them.", "values": {"sites": {"N": {"Vzz_1e21_V_per_m2": -8.87, "asymmetry": 0.44, "isotope": "14N", "quadrupole_coupling_size_MHz": 4.38, "highest_NQR_line_MHz": 3.77}, "H1": {"Vzz_1e21_V_per_m2": 2.81, "asymmetry": 0.07, "isotope": "2H", "quadrupole_coupling_size_MHz": 0.194, "highest_NQR_line_MHz": 0.149}, "H2": {"Vzz_1e21_V_per_m2": 2.83, "asymmetry": 0.07, "isotope": "2H", "quadrupole_coupling_size_MHz": 0.195, "highest_NQR_line_MHz": 0.15}, "H3": {"Vzz_1e21_V_per_m2": 2.89, "asymmetry": 0.03, "isotope": "2H", "quadrupole_coupling_size_MHz": 0.2, "highest_NQR_line_MHz": 0.152}, "H4": {"Vzz_1e21_V_per_m2": 2.87, "asymmetry": 0.05, "isotope": "2H", "quadrupole_coupling_size_MHz": 0.198, "highest_NQR_line_MHz": 0.151}, "H5": {"Vzz_1e21_V_per_m2": 2.88, "asymmetry": 0.05, "isotope": "2H", "quadrupole_coupling_size_MHz": 0.199, "highest_NQR_line_MHz": 0.152}, "H6": {"Vzz_1e21_V_per_m2": 2.72, "asymmetry": 0.04, "isotope": "2H", "quadrupole_coupling_size_MHz": 0.188, "highest_NQR_line_MHz": 0.143}, "H7": {"Vzz_1e21_V_per_m2": 2.89, "asymmetry": 0.03, "isotope": "2H", "quadrupole_coupling_size_MHz": 0.2, "highest_NQR_line_MHz": 0.151}, "H8": {"Vzz_1e21_V_per_m2": 2.77, "asymmetry": 0.07, "isotope": "2H", "quadrupole_coupling_size_MHz": 0.192, "highest_NQR_line_MHz": 0.147}, "H9": {"Vzz_1e21_V_per_m2": 2.86, "asymmetry": 0.07, "isotope": "2H", "quadrupole_coupling_size_MHz": 0.198, "highest_NQR_line_MHz": 0.152}, "H10": {"Vzz_1e21_V_per_m2": 2.76, "asymmetry": 0.05, "isotope": "2H", "quadrupole_coupling_size_MHz": 0.191, "highest_NQR_line_MHz": 0.145}, "H11": {"Vzz_1e21_V_per_m2": 2.8, "asymmetry": 0.05, "isotope": "2H", "quadrupole_coupling_size_MHz": 0.193, "highest_NQR_line_MHz": 0.148}, "H12": {"Vzz_1e21_V_per_m2": 2.85, "asymmetry": 0.06, "isotope": "2H", "quadrupole_coupling_size_MHz": 0.197, "highest_NQR_line_MHz": 0.151}, "H13": {"Vzz_1e21_V_per_m2": 2.88, "asymmetry": 0.04, "isotope": "2H", "quadrupole_coupling_size_MHz": 0.199, "highest_NQR_line_MHz": 0.151}, "H14": {"Vzz_1e21_V_per_m2": 2.88, "asymmetry": 0.04, "isotope": "2H", "quadrupole_coupling_size_MHz": 0.199, "highest_NQR_line_MHz": 0.151}, "Cu": {"Vzz_1e21_V_per_m2": -17.7, "asymmetry": 0.04, "Vzz_axis": "along a (towards a neighbouring N)", "isotope": "63Cu", "quadrupole_coupling_size_MHz": 94.1, "highest_NQR_line_MHz": 47.0}, "C1": {"Vzz_1e21_V_per_m2": 3.06, "asymmetry": 0.69}, "C2": {"Vzz_1e21_V_per_m2": 3.2, "asymmetry": 0.04}, "C3": {"Vzz_1e21_V_per_m2": 3.2, "asymmetry": 0.72}, "C4": {"Vzz_1e21_V_per_m2": 3.29, "asymmetry": 0.12}, "C5": {"Vzz_1e21_V_per_m2": 3.2, "asymmetry": 0.18}, "C6": {"Vzz_1e21_V_per_m2": 2.94, "asymmetry": 0.15}, "C7": {"Vzz_1e21_V_per_m2": 3.21, "asymmetry": 0.13}, "C8": {"Vzz_1e21_V_per_m2": -4.72, "asymmetry": 0.76}, "C9": {"Vzz_1e21_V_per_m2": 3.52, "asymmetry": 0.01}, "C10": {"Vzz_1e21_V_per_m2": 2.2, "asymmetry": 0.74}, "C11": {"Vzz_1e21_V_per_m2": 3.15, "asymmetry": 0.02}, "C12": {"Vzz_1e21_V_per_m2": 2.19, "asymmetry": 0.68}, "C13": {"Vzz_1e21_V_per_m2": 3.58, "asymmetry": 0.5}, "C14": {"Vzz_1e21_V_per_m2": 3.01, "asymmetry": 0.08}, "C15": {"Vzz_1e21_V_per_m2": 3.42, "asymmetry": 0.11}, "C16": {"Vzz_1e21_V_per_m2": 3.59, "asymmetry": 0.5}, "C17": {"Vzz_1e21_V_per_m2": 3.19, "asymmetry": 0.12}, "O1": {"Vzz_1e21_V_per_m2": 10.4, "asymmetry": 0.87, "isotope": "17O", "quadrupole_coupling_size_MHz": 6.47, "highest_NQR_line_MHz": 1.75}, "O2": {"Vzz_1e21_V_per_m2": 10.3, "asymmetry": 0.86, "isotope": "17O", "quadrupole_coupling_size_MHz": 6.37, "highest_NQR_line_MHz": 1.72}, "O3": {"Vzz_1e21_V_per_m2": 10.3, "asymmetry": 0.81, "isotope": "17O", "quadrupole_coupling_size_MHz": 6.35, "highest_NQR_line_MHz": 1.73}, "O4": {"Vzz_1e21_V_per_m2": 10.3, "asymmetry": 0.87, "isotope": "17O", "quadrupole_coupling_size_MHz": 6.36, "highest_NQR_line_MHz": 1.72}, "Cl1": {"Vzz_1e21_V_per_m2": 37.0, "asymmetry": 0.08, "isotope": "35Cl", "quadrupole_coupling_size_MHz": 73.2, "highest_NQR_line_MHz": 36.6}, "Cl2": {"Vzz_1e21_V_per_m2": 36.5, "asymmetry": 0.07, "isotope": "35Cl", "quadrupole_coupling_size_MHz": 72.0, "highest_NQR_line_MHz": 36.0}}}, "structure": {"cell": {"a": 9.615, "b": 9.602, "c": 10.558, "alpha": 91.33, "beta": 82.88, "gamma": 60.21}, "sites": [["N", "2i", 0.146, 0.4972, 0.4913], ["H", "2i", 0.0449, 0.7792, 0.7231], ["H", "2i", 0.051, 0.6821, 0.3748], ["H", "2i", 0.0605, 0.9733, 0.389], ["H", "2i", 0.0658, 0.6504, 0.113], ["H", "2i", 0.1336, 0.3329, 0.2096], ["H", "2i", 0.1566, 0.0849, 0.9685], ["H", "2i", 0.1549, 0.5866, 0.8775], ["H", "2i", 0.2155, 0.3139, 0.6104], ["H", "2i", 0.2062, 0.7448, 0.2436], ["H", "2i", 0.3703, 0.9786, 0.9056], ["H", "2i", 0.4076, 0.2102, 0.2724], ["H", "2i", 0.4352, 0.7712, 0.1408], ["H", "2i", 0.4652, 0.3104, 0.0924], ["H", "2i", 0.5129, 0.9602, 0.3818], ["Cu", "2i", 0.3726, 0.4951, 0.4906], ["C", "2i", 0.0281, 0.6, 0.4302], ["C", "2i", 0.0785, 0.1621, 0.2969], ["C", "2i", 0.1184, 0.3972, 0.5615], ["C", "2i", 0.1367, 1.0243, 0.3614], ["C", "2i", 0.1782, 0.2257, 0.2607], ["C", "2i", 0.1653, 0.664, 0.0676], ["C", "2i", 0.2154, 0.6269, 0.9363], ["C", "2i", 0.2504, 0.0734, 0.893], ["C", "2i", 0.2436, 0.7171, 0.1409], ["C", "2i", 0.2948, 0.9489, 0.3894], ["C", "2i", 0.3336, 0.1551, 0.2933], ["C", "2i", 0.3483, 0.637, 0.8783], ["C", "2i", 0.365, 0.7899, 0.4435], ["C", "2i", 0.3738, 0.7306, 0.0832], ["C", "2i", 0.3918, 0.0169, 0.3572], ["C", "2i", 0.407, 0.5875, 0.7386], ["C", "2i", 0.4283, 0.6876, 0.9525], ["O", "2i", 0.2797, 0.7227, 0.4544], ["O", "2i", 0.3179, 0.5599, 0.6759], ["O", "2i", 0.4589, 0.4252, 0.3073], ["O", "2i", 0.4928, 0.2698, 0.5301], ["Cl", "2i", 0.209, 0.0243, 0.7441], ["Cl", "2i", 0.2511, 0.2584, 0.8972]], "relaxed_in": "r²SCAN+rVV10", "starting_structure": "a measured one from the Crystallography Open Database"}, "ground_state": {"method": "r²SCAN+rVV10", "program": "dft", "energy_above_hull_meV_per_atom": 253, "magnetic_order": "antiferromagnetic"}, "notes_on_the_results": {"notes": ["By Löwdin's projections, Cu's d orbitals hold 9.28 electrons, and dxy + dx²−y² − (dxz + dyz)/2 − dz² is −0.59, with z along the axis of Vzz. These counts move charge from anions to cations, so they compare only between sites with like neighbours, and to about 0.03 electron. A positive imbalance makes Vzz more positive, but uneven p orbitals, which aren't counted, often outweigh it.", "Where the asymmetry is near 1, Vzz's sign and axis say little.", "The remaining notes are on the crystal's structure and ground state.", "Its volume ends 9% smaller than in the measured structure from which it began. The calculation leaves out thermal and zero-point expansion."]}, "run_times": {"this_property": ["r²SCAN+rVV10 single point with electric field gradients (78 atoms, 48 k-points, spin-polarised): 3.5 min on 16 vCPUs (AMD EPYC).", "r²SCAN+rVV10 single point (78 atoms, 48 k-points, spin-polarised): 4.4 min on 16 vCPUs (AMD EPYC).", "Together these used 2.1 vCPU-hours."]}}